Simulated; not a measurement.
{"material": "amorphous Ca₀.₈Hf₀.₂O₁.₂ on SiGe₃", "family": "amorphous insulators on silicon, germanium and other cubic channels", "design": {"channel": "SiGe3", "host": "Ca", "guest": "Hf", "share": 0.2, "nitrogen": 0}, "what": "one cell of amorphous Ca₀.₈Hf₀.₂O₁.₂", "formula": "Ca40Hf10O60", "method": "Quenched from the melt with the learned potential PET-MAD, which also gave the vibrations, and relaxed with its cell in r²SCAN (our DFT code). The gap with vibrations is from one snapshot, so its difference from the gap at rest is noisy. A gap is at Γ. It passes over one filled level for every 20 anions, and up to as many empty ones that are spread over fewer than ten atoms. Our DFT code is version 0.2.0, and VASP is version 6.6.1, in our patched build r10. PET-MAD gives forces in two ways, as the gradient of its energy and by a quicker direct prediction, which needn't agree with it. This cell was quenched with the gradient, and the glasses in the method's own check against measurements with the direct forces. The optical permittivity is from r²SCAN in VASP.", "check_against_measurements": {"summary": "This method failed its check, against internal photoemission from one group on 12 channels and photoemission from seven groups on silicon. Between channels, a change in the insulator's conduction edge over the channel's valence edge was 0.68 eV off (root mean square), where 0.5 was allowed and predicting no change gives 0.70. A change of insulator was 0.69 eV off for electrons, against 0.64, and 0.87 for holes, against 0.92. Without silica, both were about twice as far off as predicting no change. Against internal photoemission, the conduction edges of insulators other than silica lay 0.5 eV too low on silicon, on average, and 0.5 eV too high on germanium. Barriers for holes were 0.7 eV too high on average, and Al₂O₃'s and HfO₂'s on silicon 0.9 to 2.3 eV too high. Nine of the alloy channels weren't compared, SiGe among them. The channel's gap, which the barrier for electrons subtracts, is unchecked, as are the density, the permittivity and the bonds.", "properties": {}}, "caveats": ["By our own rule, a cell is partly crystallised if its cations' strongest Bragg peak is over half a perfect crystal's. Glassy ones have 0.15 to 0.4 of it, and some lie between.", "The hybrid's gaps of these glasses can miss those of real films by about 2 eV either way. Silica's is 9.9 eV against a measured 8.9 (Afanas'ev and Stesmans, 2000)."], "quench_ps": 13.8, "partly_crystallised": false, "density_g_cm3": 4.312, "optical_permittivity_zz": 3.359, "gap_ev": {"r2scan": 3.545, "hse06": 4.504, "dielectric_dependent_pbe0": 5.649, "dielectric_dependent_pbe0_with_vibrations": 5.223}, "cations": {"Ca": {"anions_around": 5.6, "median_bond_angstrom": 2.361}, "Hf": {"anions_around": 5.5, "median_bond_angstrom": 2.044}}, "largest_force_left_ev_angstrom": 0.032, "structure_from_learned_potential": {"lattice_angstrom": [[11.921, 0.0, 0.0], [0.0, 11.921, 0.0], [0.0, 0.0, 11.921]], "sites_fractional": [["Ca", 0.7001, 0.8768, 0.2965], ["O", 0.6425, 0.8456, 0.5196], ["Hf", 0.0443, 0.681, 0.5873], ["Ca", 0.8346, 0.1101, 0.3553], ["Ca", 0.3542, 0.9738, 0.4542], ["Ca", 0.3428, 0.6563, 0.6532], ["O", 0.899, 0.2537, 0.2507], ["Ca", 0.0363, 0.2958, 0.3728], ["Ca", 0.9595, 0.7605, 0.3161], ["O", 0.5843, 0.1354, 0.9151], ["Ca", 0.5324, 0.4887, 0.4981], ["O", 0.0666, 0.7976, 0.4659], ["Hf", 0.3816, 0.2632, 0.5011], ["Ca", 0.7437, 0.6947, 0.5601], ["Ca", 0.2475, 0.0624, 0.0261], ["Ca", 0.0138, 0.3913, 0.8673], ["O", 0.1966, 0.9854, 0.5854], ["Hf", 0.077, 0.5207, 0.182], ["Ca", 0.0032, 0.073, 0.8474], ["O", 0.8823, 0.3696, 0.0057], ["O", 0.4165, 0.5677, 0.8568], ["O", 0.8682, 0.9175, 0.3719], ["O", 0.4055, 0.3455, 0.3555], ["Ca", 0.9886, 0.2124, 0.0888], ["O", 0.9112, 0.5915, 0.5068], ["O", 0.6816, 0.5434, 0.0611], ["Ca", 0.9466, 0.933, 0.5409], ["O", 0.6507, 0.4152, 0.3102], ["O", 0.4089, 0.1569, 0.1187], ["O", 0.9182, 0.548, 0.2239], ["O", 0.7414, 0.8881, 0.1119], ["O", 0.349, 0.8871, 0.0395], ["O", 0.0855, 0.1984, 0.6988], ["Hf", 0.5419, 0.5172, 0.9664], ["Ca", 0.2694, 0.4896, 0.9601], ["Ca", 0.4292, 0.9616, 0.1986], ["O", 0.3755, 0.7976, 0.5242], ["Hf", 0.1629, 0.1402, 0.5489], ["O", 0.6658, 0.0726, 0.2766], ["O", 0.0144, 0.1166, 0.4674], ["Ca", 0.7904, 0.5182, 0.3776], ["O", 0.5839, 0.3812, 0.8776], ["Hf", 0.3837, 0.7535, 0.9411], ["O", 0.8808, 0.0215, 0.7156], ["Ca", 0.773, 0.3676, 0.1704], ["Ca", 0.4376, 0.0994, 0.7756], ["Hf", 0.2173, 0.2271, 0.8083], ["O", 0.3086, 0.2016, 0.6521], ["Ca", 0.205, 0.7923, 0.1407], ["O", 0.5667, 0.0233, 0.678], ["Ca", 0.8661, 0.5585, 0.0314], ["O", 0.5095, 0.3183, 0.5958], ["O", 0.8376, 0.3334, 0.7394], ["Ca", 0.2745, 0.2356, 0.2468], ["O", 0.3842, 0.813, 0.7881], ["O", 0.8619, 0.0954, 0.9803], ["Ca", 0.1128, 0.0, 0.3035], ["O", 0.2555, 0.063, 0.8403], ["O", 0.51, 0.8787, 0.3372], ["O", 0.7251, 0.4747, 0.5642], ["O", 0.1504, 0.3891, 0.2449], ["O", 0.141, 0.1246, 0.1673], ["O", 0.1526, 0.7206, 0.7126], ["Ca", 0.6922, 0.7611, 0.9924], ["O", 0.0411, 0.8604, 0.1848], ["O", 0.3753, 0.2587, 0.881], ["O", 0.103, 0.2247, 0.9323], ["Hf", 0.5176, 0.7462, 0.4428], ["O", 0.0498, 0.8935, 0.8866], ["Ca", 0.2382, 0.7417, 0.4022], ["Ca", 0.7058, 0.0287, 0.7992], ["Ca", 0.073, 0.6924, 0.8844], ["Ca", 0.1637, 0.4327, 0.6188], ["O", 0.2497, 0.1222, 0.4018], ["O", 0.9637, 0.3579, 0.5328], ["Ca", 0.8759, 0.8392, 0.7979], ["Ca", 0.9256, 0.8974, 0.0488], ["O", 0.2416, 0.6812, 0.9801], ["Ca", 0.9096, 0.188, 0.6199], ["O", 0.4294, 0.6141, 0.3668], ["Ca", 0.7023, 0.0724, 0.0893], ["O", 0.0753, 0.5215, 0.0141], ["O", 0.667, 0.6668, 0.3636], ["O", 0.6874, 0.8467, 0.8265], ["Ca", 0.6822, 0.2947, 0.6186], ["Ca", 0.7503, 0.2828, 0.9119], ["O", 0.7552, 0.1621, 0.5177], ["Ca", 0.2785, 0.4862, 0.3893], ["O", 0.2725, 0.8972, 0.2878], ["O", 0.3522, 0.4695, 0.5827], ["Hf", 0.8839, 0.4618, 0.6241], ["O", 0.0007, 0.535, 0.7218], ["O", 0.4431, 0.4266, 0.0604], ["Hf", 0.4962, 0.2517, 0.0051], ["O", 0.1678, 0.5914, 0.5097], ["Ca", 0.5585, 0.5603, 0.234], ["O", 0.2088, 0.4006, 0.8033], ["O", 0.9046, 0.7725, 0.6359], ["O", 0.1658, 0.6385, 0.2496], ["Ca", 0.6195, 0.0336, 0.4975], ["Ca", 0.552, 0.8339, 0.6929], ["Ca", 0.2082, 0.8987, 0.7514], ["O", 0.5443, 0.6556, 0.5935], ["O", 0.8853, 0.7231, 0.9542], ["O", 0.5155, 0.6878, 0.0217], ["Ca", 0.5652, 0.2383, 0.2937], ["O", 0.4704, 0.1347, 0.441], ["O", 0.6393, 0.2618, 0.0963], ["O", 0.2028, 0.3113, 0.4824], ["Ca", 0.4226, 0.3997, 0.7452]]}, "structure_after_r2scan": {"lattice_angstrom": [[11.938, -0.131, -0.018], [-0.131, 11.966, -0.041], [-0.018, -0.041, 11.722]], "sites_fractional": [["Ca", 0.7074, 0.8785, 0.297], ["O", 0.6368, 0.8615, 0.4999], ["Hf", 0.0478, 0.6822, 0.5835], ["Ca", 0.8279, 0.116, 0.3639], ["Ca", 0.3237, 0.9712, 0.4722], ["Ca", 0.355, 0.6575, 0.6584], ["O", 0.8849, 0.2584, 0.2566], ["Ca", 0.0256, 0.3038, 0.3784], ["Ca", 0.9447, 0.7471, 0.3232], ["O", 0.58, 0.1288, 0.9247], ["Ca", 0.5366, 0.4874, 0.4927], ["O", 0.0725, 0.795, 0.4589], ["Hf", 0.3739, 0.2458, 0.4927], ["Ca", 0.7463, 0.7042, 0.5551], ["Ca", 0.2419, 0.048, 0.0329], ["Ca", 0.0182, 0.3885, 0.8706], ["O", 0.1615, 0.9873, 0.5923], ["Hf", 0.0818, 0.515, 0.1785], ["Ca", 0.0024, 0.0788, 0.8521], ["O", 0.888, 0.3747, 0.0136], ["O", 0.4235, 0.5705, 0.8435], ["O", 0.8857, 0.9262, 0.3651], ["O", 0.3939, 0.3292, 0.3472], ["Ca", 0.9878, 0.22, 0.0968], ["O", 0.9092, 0.5956, 0.5119], ["O", 0.6862, 0.544, 0.0534], ["Ca", 0.9617, 0.9384, 0.5447], ["O", 0.643, 0.4263, 0.3089], ["O", 0.3982, 0.1588, 0.1181], ["O", 0.927, 0.5501, 0.2285], ["O", 0.7559, 0.8941, 0.1089], ["O", 0.3588, 0.8894, 0.0456], ["O", 0.08, 0.2102, 0.7068], ["Hf", 0.5476, 0.516, 0.952], ["Ca", 0.2761, 0.5001, 0.9572], ["Ca", 0.438, 0.9609, 0.2168], ["O", 0.38, 0.7989, 0.5156], ["Hf", 0.1483, 0.1477, 0.5542], ["O", 0.6549, 0.0678, 0.2827], ["O", 0.9992, 0.1298, 0.4735], ["Ca", 0.793, 0.5099, 0.3853], ["O", 0.593, 0.3845, 0.8562], ["Hf", 0.3941, 0.7633, 0.9404], ["O", 0.8807, 0.0254, 0.7159], ["Ca", 0.7679, 0.3759, 0.1709], ["Ca", 0.434, 0.0791, 0.7927], ["Hf", 0.2195, 0.2262, 0.8138], ["O", 0.3029, 0.1906, 0.6498], ["Ca", 0.2185, 0.7802, 0.1437], ["O", 0.5679, 0.0296, 0.684], ["Ca", 0.8706, 0.5625, 0.0318], ["O", 0.5029, 0.3131, 0.5791], ["O", 0.8402, 0.3404, 0.7496], ["Ca", 0.2569, 0.2226, 0.2445], ["O", 0.3927, 0.833, 0.7883], ["O", 0.852, 0.1154, 0.9708], ["Ca", 0.0973, 0.9774, 0.307], ["O", 0.2462, 0.0613, 0.8463], ["O", 0.5255, 0.8172, 0.2798], ["O", 0.7231, 0.4766, 0.5745], ["O", 0.1321, 0.3696, 0.2276], ["O", 0.1205, 0.1003, 0.1663], ["O", 0.162, 0.7196, 0.7078], ["Ca", 0.6971, 0.7637, 0.9912], ["O", 0.0478, 0.823, 0.1875], ["O", 0.3826, 0.2507, 0.8728], ["O", 0.1079, 0.2291, 0.9415], ["Hf", 0.5186, 0.7464, 0.435], ["O", 0.0499, 0.8975, 0.8891], ["Ca", 0.2394, 0.7303, 0.397], ["Ca", 0.7092, 0.0334, 0.8076], ["Ca", 0.0733, 0.6872, 0.8787], ["Ca", 0.1622, 0.4372, 0.6202], ["O", 0.2338, 0.118, 0.4068], ["O", 0.9641, 0.3685, 0.5423], ["Ca", 0.8775, 0.845, 0.7983], ["Ca", 0.9387, 0.887, 0.0561], ["O", 0.2497, 0.6902, 0.969], ["Ca", 0.8997, 0.197, 0.6273], ["O", 0.4417, 0.6037, 0.3688], ["Ca", 0.703, 0.0742, 0.0909], ["O", 0.0808, 0.5272, 0.0099], ["O", 0.6962, 0.6708, 0.3664], ["O", 0.6895, 0.8489, 0.8233], ["Ca", 0.6685, 0.3062, 0.6465], ["Ca", 0.7541, 0.2857, 0.9194], ["O", 0.744, 0.1845, 0.525], ["Ca", 0.287, 0.4815, 0.388], ["O", 0.2738, 0.8944, 0.296], ["O", 0.3522, 0.4811, 0.5833], ["Hf", 0.882, 0.4686, 0.6351], ["O", 0.0033, 0.5422, 0.7321], ["O", 0.4454, 0.4237, 0.0429], ["Hf", 0.4913, 0.2488, 0.008], ["O", 0.1589, 0.5847, 0.4991], ["Ca", 0.5737, 0.5909, 0.2261], ["O", 0.2179, 0.3991, 0.8045], ["O", 0.9136, 0.7785, 0.6351], ["O", 0.199, 0.6125, 0.2407], ["Ca", 0.6135, 0.0507, 0.5031], ["Ca", 0.5572, 0.8417, 0.686], ["Ca", 0.201, 0.8986, 0.7573], ["O", 0.5542, 0.6636, 0.5884], ["O", 0.8869, 0.7249, 0.9515], ["O", 0.5209, 0.6855, 0.0163], ["Ca", 0.5617, 0.2456, 0.2925], ["O", 0.4541, 0.1137, 0.4304], ["O", 0.6355, 0.2638, 0.1005], ["O", 0.1982, 0.3106, 0.4837], ["Ca", 0.4181, 0.395, 0.7376]]}, "run_times": ["r²SCAN and HSE06 on the channel's crystal in our DFT code (8 atoms): 227 s on 16 vCPUs (AMD EPYC).", "melt and quench of the insulator on the channel with PET-MAD, 10 runs (236 atoms): 836 to 1,448 s each on 16 vCPUs (AMD EPYC, Intel Xeon).", "r²SCAN relaxation of the stack in our DFT code, 10 runs (236 atoms): 307 to 1,165 s each on 16 vCPUs (AMD EPYC, Intel Xeon).", "melt, quench and vibrations of the glass with PET-MAD, on its energy's gradient, 6 runs (110 atoms): 3,279 to 3,488 s each on 4 vCPUs (AMD EPYC).", "r²SCAN relaxation of the glass in our DFT code, 6 runs (110 atoms): 111 to 725 s each on 16 vCPUs (AMD EPYC).", "levels of the glass in our DFT code, once with HSE06 and twice with dielectric-dependent PBE0, 6 runs (110 atoms): 353 to 1,319 s each on 16 vCPUs (AMD EPYC, Intel Xeon)."]}